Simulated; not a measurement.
{"formula": "Rh3Pt5", "space_group": "Cmmm", "property": "Bader charges", "method": {"name": "r²SCAN, with Bader's analysis of the density", "program": "our DFT code", "known_error": "In our tests on over 100 crystals, our DFT code's and VASP's mean charges of an element differed by 0.01 e in the median, and by about 0.3 e at most, in perchlorates, where our DFT code's match a calculation with all the electrons."}, "notes": ["A Bader charge is not an oxidation state: in a salt it's usually smaller, and in an alloy it also counts how the atoms share the space.", "Our own script averages the atoms' charges, and gives any maximum of the density on a bond between two like atoms of a non-metal or metalloid to those atoms.", "Electrons between the atoms, as in an electride, count as an atom's unless the density has a maximum there.", "The values leave out spin–orbit coupling.", "The remaining notes are on the crystal's structure and ground state.", "The magnetic orders were compared without spin–orbit coupling, which is strong on Rh, and can change which is lowest.", "r²SCAN can give a metal moments that are too large, or that the real one lacks, and can choose the wrong order."], "values": {"mean_charges_e": {"Rh": 0.23, "Pt": -0.14}, "mean_basin_volumes_Å3": {"Rh": 13.5, "Pt": 15.5}}, "structure": {"cell": {"a": 7.807, "b": 7.769, "c": 3.895}, "sites": [["Rh", "2a", 0, 0, 0], ["Rh", "4j", 0, 0.248, 0.5], ["Pt", "2b", 0.5, 0, 0], ["Pt", "4e", 0.25, 0.25, 0], ["Pt", "4h", 0.247, 0, 0.5]], "relaxed_in": "r²SCAN", "starting_structure": "a calculated one from the Alexandria database"}, "ground_state": {"method": "r²SCAN", "program": "our DFT code", "energy_above_hull_meV_per_atom": 9, "magnetic_order": "ferromagnetic"}, "notes_on_the_results": {"notes": ["The remaining notes are on the crystal's structure and ground state.", "Spin–orbit coupling takes the ground state's largest spin moment from 0.71 to 0.40 μB."]}, "run_times": {"this_property": ["Our DFT code, r²SCAN single point with Bader charges (8 atoms, 800 k-points, spin-polarised): 61 s on 16 vCPUs (Intel Xeon)."]}}